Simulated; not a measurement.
{"formula": "ZrTiTe4", "space_group": "P2/m", "property": "electric field gradients and quadrupole couplings", "method": {"name": "r²SCAN+rVV10", "program": "dft", "known_error": "In our tests on 74 crystals, 83 quadrupole couplings of various elements lay typically 10% from the measured ones, and within 25% four times in five, though small ones can be far off."}, "notes": ["The gradients are for atoms at rest. Vzz is the tensor's principal value of largest size. A coupling is the size of eQVzz/h, for the isotope's tabulated quadrupole moment Q (Stone, IAEA, INDC(NDS)-0833, 2021). A site's number counts its element's sites in the structure's order.", "Spin–orbit coupling is left out, which can move the gradients at and beside Te. In our tests it moved some heavy elements' by next to nothing, and Bi's in Bi₂Se₃ by over half."], "caution": "Some of these results are doubtful; see the notes after them.", "structure": {"cell": {"a": 6.744, "b": 3.889, "c": 6.658, "beta": 90.04}, "sites": [["Zr", "1a", 0, 0, 0], ["Ti", "1e", 0.5, 0.5, 0], ["Te", "2m", 0.344, 0, 0.2556], ["Te", "2n", 0.1768, 0.5, 0.735]], "relaxed_in": "r²SCAN+rVV10", "starting_structure": "a calculated one from the Materials Project"}, "values": {"sites": {"Zr": {"Vzz_1e21_V_per_m2": -4.65, "asymmetry": 0.03, "isotope": "91Zr", "quadrupole_coupling_size_MHz": 19.8, "highest_NQR_line_MHz": 5.93}, "Ti": {"Vzz_1e21_V_per_m2": -2.43, "asymmetry": 0.0, "Vzz_axis": "along c", "isotope": "49Ti", "quadrupole_coupling_size_MHz": 14.5, "highest_NQR_line_MHz": 3.12}, "Te1": {"Vzz_1e21_V_per_m2": -6.77, "asymmetry": 0.67}, "Te2": {"Vzz_1e21_V_per_m2": 6.89, "asymmetry": 0.69}}}, "ground_state": {"method": "r²SCAN+rVV10", "program": "dft", "energy_above_hull_meV_per_atom": 15, "magnetic_order": "none"}, "notes_on_the_results": {"notes": ["At Zr, Te1 and Te2, a coarser mesh of k-points may change the gradient by up to a quarter, or by 0.04 × 10²¹ V/m² where it is small."]}, "run_times": {"this_property": ["r²SCAN+rVV10 single point with electric field gradients, 2 runs (6 atoms): 17 s (1,078 k-points) and 31 s (2,268 k-points) on 16 vCPUs (AMD EPYC)."]}}